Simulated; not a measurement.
{"formula": "LaScMoO6", "space_group": "P312", "property": "effective masses", "method": {"name": "r²SCAN without spin–orbit coupling or phonons, as the bare bands' conductivity masses, averaged over each edge's carriers at 300 K", "program": "The DFT code and BoltzTraP2 26.3.1"}, "notes": ["A carrier's mass is the harmonic mean over directions.", "The distance to the next band is the least at one k-point, among the states within 0.1 eV of the edge.", "The remaining notes are on the crystal's structure and ground state.", "The gap in r²SCAN is typically 20 to 30% too narrow, by our tests."], "caution": "Some of these results are doubtful; see the notes after them.", "values": {"electron_mass_mₑ": 3.4, "electron_masses_by_direction_mₑ": {"in the ab plane": 5.3, "along c": 2.0}, "electron_density_of_states_mass_mₑ": 3.2, "effective_density_of_conduction_states_at_300_K_per_cm3": 1.4e+20, "conduction_bottom_at": "Γ", "distance_to_the_next_conduction_band_eV": 0.16, "hole_mass_mₑ": 2.7, "hole_masses_by_direction_mₑ": {"in the ab plane": 3.2, "along c": 2.0}, "hole_density_of_states_mass_mₑ": 6.3, "effective_density_of_valence_states_at_300_K_per_cm3": 4e+20, "valence_top_at": "M", "distance_to_the_next_valence_band_eV": 0.14}, "structure": {"cell": {"a": 5.301, "c": 5.112}, "sites": [["La", "1a", 0, 0, 0], ["Sc", "1d", "1/3", "2/3", 0.5], ["Mo", "1f", "2/3", "1/3", 0.5], ["O", "6l", 0.3808, 0.0236, 0.7123]], "relaxed_in": "r²SCAN", "starting_structure": "a calculated one from the Alexandria database"}, "ground_state": {"method": "r²SCAN", "program": "dft", "energy_above_hull_meV_per_atom": 66, "magnetic_order": "none"}, "notes_on_the_results": {"notes": ["The valence band comes within 0.02 eV of its top at Γ too."], "on_the_method": {"known_error": "We have no test on bands as narrow as its electrons', whose masses depend strongly on the functional, and whose real carriers often hop as small polarons, while in our tests the holes' masses of nine semiconductors were 13% off HSE06's."}}, "run_times": {"this_property": ["r²SCAN single point with band energies, 2 runs (9 atoms, 81 k-points): 10 s (bands at 23 k-points) and 14 s (bands at 65 k-points) on 4 vCPUs (AMD EPYC).", "r²SCAN single point with band energies, 3 runs (9 atoms, 81 k-points): from 11 s to 15 s (both of those: bands at 320 k-points) on 16 vCPUs (AMD EPYC), summing to 39 s.", "BoltzTraP2, band interpolation and Boltzmann transport (9 atoms, 7 bands, 336 irreducible k-points): 8 s on 4 vCPUs (AMD EPYC).", "Together these used 13 vCPU-minutes."]}}